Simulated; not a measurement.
{"formula": "YCo3P2", "space_group": "Pmmn", "property": "Bader charges", "method": {"name": "r²SCAN, with Bader's analysis of the density", "program": "our DFT code", "known_error": "In our tests on over 100 crystals, our DFT code's and VASP's mean charges of an element differed by 0.01 e in the median, and by about 0.3 e at most, in perchlorates, where our DFT code's match a calculation with all the electrons."}, "notes": ["Sites are numbered by element in the order of the structure's list, and are given only where an element's atoms differ by 0.05 e or more.", "A Bader charge is not an oxidation state: in a salt it's usually smaller, and in an alloy it also counts how the atoms share the space.", "Our own script averages the atoms' charges, and gives any maximum of the density on a bond between two like atoms of a non-metal or metalloid to those atoms.", "Electrons between the atoms, as in an electride, count as an atom's unless the density has a maximum there.", "The remaining notes are on the crystal's structure and ground state.", "r²SCAN puts the magnetic metals Cr, Fe and Co too low in energy beside many of their compounds, so one that has been made can seem unstable, most of all where that element is among its competing phases.", "r²SCAN can give a metal moments that are too large, or that the real one lacks, and can choose the wrong order."], "values": {"mean_charges_e": {"Y": 1.71, "Co": -0.01, "P": -0.85}, "charges_of_unlike_sites_e": {"Co1": 0.01, "Co2": 0.4, "Co3": -0.54, "Co4": 0.05, "Co5": -0.04, "Co6": 0.03, "P1": -0.85, "P2": -0.86, "P3": -0.74, "P4": -0.94}, "mean_basin_volumes_Å3": {"Y": 13.2, "Co": 11.3, "P": 15.2}}, "structure": {"origin_choice": 2, "cell": {"a": 3.689, "b": 10.424, "c": 12.118}, "sites": [["Y", "2a", 0.25, 0.25, 0.0211], ["Y", "4e", 0.25, 0.0672, 0.294], ["Co", "2a", 0.25, 0.25, 0.4868], ["Co", "2b", 0.25, 0.75, 0.3454], ["Co", "2b", 0.25, 0.75, 0.7968], ["Co", "4e", 0.25, 0.1305, 0.7895], ["Co", "4e", 0.25, 0.5467, 0.0694], ["Co", "4e", 0.25, 0.5834, 0.505], ["P", "2b", 0.25, 0.75, 0.1576], ["P", "2b", 0.25, 0.75, 0.618], ["P", "4e", 0.25, 0.0965, 0.6059], ["P", "4e", 0.25, 0.56, 0.8848]], "relaxed_in": "r²SCAN", "starting_structure": "a calculated one from the Materials Project"}, "ground_state": {"method": "r²SCAN", "program": "our DFT code", "energy_above_hull_meV_per_atom": 8, "magnetic_order": "ferrimagnetic"}, "run_times": {"this_property": ["Our DFT code, r²SCAN single point with Bader charges (36 atoms, 224 k-points, spin-polarised): 5.1 min on 16 vCPUs (AMD EPYC)."]}}